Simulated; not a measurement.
{"material": "amorphous Si₇₇Zr₁₅B₈ oxynitride with 55% N", "family": "silicate glasses and oxynitrides", "design": {"base": "Si", "second": "B", "second_percent": 8, "third": "Zr", "third_percent": 15, "fourth": null, "fourth_percent": 0, "nitrogen": 55}, "nominal_atomic_percent": {"B": 3.15, "N": 33.32, "O": 27.26, "Si": 30.35, "Zr": 5.91}, "method": "One cell of this glass, which learned potentials quenched from the melt and DFT then relaxed. One cell's values scatter about the glass's. Springs kept the hot anions from pairing. So fast a quench leaves more disorder than a real glass has, and the composition may really crystallise or unmix. VASP then calculated the cells in r²SCAN+rVV10 at one k-point, without spin. A cell counts as relaxed if no force is over 0.15 eV/Å. A learned potential proposes how the ions follow a strain or a field, and directions in which it slides are pinned. That can leave one cell's modulus a fifth too high. The moduli are Voigt's averages, an upper bound. Neighbours are counted within 1.32 times the cation's usual distance to its three nearest anions, and their means are over the cations. The mean bond length averages each kind of bond's median. The formation energy is from the elements' crystals and molecules, whose runs had their own cutoff and k-meshes, with no correction. The electrons' responses are plain r²SCAN's. The spectrum is of independent electrons on a finer mesh, with the empty bands raised by HSE06's shift. Tauc's line is fitted where α is 30,000 to 200,000 per cm, and no gap is given where it ends well below the cells' lowest transitions. The index is at 633 nm, from ε∞ in a finite field, with that spectrum's dispersion.", "check_against_measurements": {"summary": "Against measurements on dense films and bulk glasses of oxides and oxynitrides, this method's mean error, and its root-mean-square error in a change, were: density 1% low and 5% (45 cases); Young's modulus 18% low and 21% (29 cases); index 1% high and 3% (34 cases); dielectric constant κ 3% low and 37% (76 cases); Tauc gap 13% low and 23% (31 cases, and 1 with no value). Over amorphous materials of all sorts, they were 1% high and 2% for 50 bond lengths, and 1% high and 13% for 53 coordination numbers. No formation energy or thermal conductivity was compared.", "properties": {"density": {"bar": "met", "least_change_taken_as_resolved": "12%"}, "Young's modulus": {"bar": "missed, with an error in a change of 21% (23% among films), against a bar of 11% and 64% for predicting no change", "least_change_taken_as_resolved": "26%"}, "refractive index": {"bar": "missed, with an error in a change of 4.1% among films, against a bar of 3.5% and 19% for predicting no change", "least_change_taken_as_resolved": "7%"}, "dielectric constant κ": {"bar": "missed, with an error in a change of 37% (45% among films), against a bar of 15% and 90% for predicting no change", "least_change_taken_as_resolved": "45%"}, "Tauc gap": {"bar": "missed, with an error in a change of 23%, against a bar of 9% and 39% for predicting no change", "least_change_taken_as_resolved": "26%"}, "mean bond length": {"bar": "missed, with an error in a change of 2.7% among films, against a bar of 2% and 22% for predicting no change", "least_change_taken_as_resolved": "4%"}, "mean coordination number": {"bar": "missed, with an error in a change of 13% (15% among films), against a bar of 10% and 69% for predicting no change", "least_change_taken_as_resolved": "17%"}}}, "caution": "Some of these results are doubtful; see the notes after them.", "atoms_in_the_cell": {"B": 3, "N": 33, "O": 27, "Si": 30, "Zr": 6}, "density_g_per_cm3": 3.193, "youngs_modulus_gpa": 139.802, "mean_coordination": 4.179, "mean_bond_length_angstrom": 1.778, "formation_energy_ev_per_atom": -1.896, "static_dielectric_constant": 8.451, "refractive_index": 1.925, "tauc_gap_ev": 3.74, "bulk_modulus_gpa": 92.592, "shear_modulus_gpa": 55.995, "electronic_dielectric_constant": 3.591, "hse06_gap_between_levels_at_gamma_ev": 3.675, "failures": [], "structure_from_the_learned_potential": {"cubic_cell_side_angstrom": 10.649, "positions_angstrom": {"B": [[5.09, 7.222, 8.935], [1.836, 6.778, 8.974], [2.669, 6.852, 2.373]], "N": [[6.591, 6.42, 1.487], [1.312, 3.243, 8.865], [5.875, 3.394, 8.895], [2.904, 7.954, 3.262], [7.274, 5.514, 7.563], [9.629, 2.049, 1.9], [1.117, 7.96, 8.671], [3.77, 1.318, 5.407], [5.518, 7.048, 3.622], [2.407, 5.87, 7.895], [0.857, 4.005, 1.0], [0.812, 10.37, 1.515], [8.269, 4.431, 2.617], [6.457, 7.53, 9.326], [8.247, 10.409, 8.67], [0.025, 8.322, 3.825], [4.697, 6.14, 9.86], [5.457, 4.1, 3.121], [6.484, 3.178, 6.163], [2.396, 1.502, 0.191], [1.851, 6.112, 10.292], [7.675, 0.416, 6.042], [0.872, 3.769, 6.466], [10.26, 0.592, 9.929], [3.712, 5.976, 1.778], [9.69, 6.35, 1.123], [10.384, 5.484, 8.224], [8.642, 10.155, 1.068], [3.706, 0.22, 2.494], [9.624, 2.252, 7.534], [7.541, 4.94, 10.488], [4.425, 9.262, 5.135], [4.492, 7.595, 7.672]], "O": [[6.109, 1.708, 4.089], [0.856, 5.896, 4.897], [9.974, 7.447, 6.494], [1.358, 6.596, 2.081], [7.976, 8.189, 2.869], [2.777, 4.024, 4.544], [1.456, 1.069, 7.056], [3.155, 9.253, 0.32], [3.355, 3.871, 10.557], [8.336, 2.465, 9.718], [4.62, 4.787, 6.836], [8.381, 2.562, 4.381], [3.764, 1.817, 8.093], [8.91, 7.535, 8.763], [3.684, 6.564, 5.392], [5.044, 0.317, 0.036], [3.183, 10.004, 7.406], [9.033, 4.956, 5.291], [5.585, 9.012, 1.716], [10.249, 8.713, 10.481], [1.659, 2.075, 2.72], [0.094, 3.774, 3.746], [1.666, 8.222, 5.636], [5.687, 10.067, 7.604], [2.007, 10.381, 4.275], [7.387, 8.372, 6.881], [6.265, 2.632, 0.657]], "Si": [[6.472, 7.9, 2.473], [7.5, 7.193, 7.993], [4.516, 9.2, 6.921], [6.084, 4.238, 7.436], [4.181, 7.742, 4.391], [8.25, 5.506, 1.332], [9.049, 4.016, 4.025], [0.649, 2.376, 7.478], [3.756, 6.216, 6.948], [9.064, 9.828, 10.081], [9.965, 0.632, 1.111], [7.296, 10.01, 7.224], [1.206, 4.684, 7.932], [7.21, 1.807, 5.41], [2.169, 0.814, 1.815], [0.628, 5.741, 0.882], [5.233, 5.681, 2.594], [0.344, 2.92, 2.256], [1.631, 8.835, 4.095], [7.064, 3.374, 10.057], [0.311, 7.383, 5.245], [10.34, 7.204, 8.078], [3.404, 5.533, 0.129], [3.087, 0.924, 6.936], [3.638, 0.023, 4.29], [4.403, 9.976, 1.148], [9.083, 1.309, 8.832], [1.818, 3.092, 10.48], [6.346, 6.204, 10.419], [1.283, 4.363, 4.932]], "Zr": [[4.488, 2.022, 9.897], [4.66, 3.225, 4.911], [9.027, 4.336, 7.166], [6.96, 2.738, 2.562], [9.747, 8.443, 1.973], [1.382, 9.742, 10.099]]}}, "structure_relaxed_by_dft": {"cubic_cell_side_angstrom": 10.641, "positions_angstrom": {"B": [[5.082, 7.217, 8.933], [1.846, 6.78, 8.969], [2.66, 6.862, 2.37]], "N": [[6.585, 6.413, 1.486], [1.305, 3.237, 8.856], [5.872, 3.385, 8.885], [2.902, 7.963, 3.257], [7.278, 5.51, 7.562], [9.635, 2.037, 1.907], [1.133, 7.965, 8.66], [3.775, 1.327, 5.395], [5.516, 7.044, 3.622], [2.405, 5.866, 7.888], [0.862, 4.005, 1.007], [0.821, 10.355, 1.523], [8.257, 4.413, 2.614], [6.453, 7.517, 9.317], [8.261, 10.379, 8.649], [0.029, 8.343, 3.832], [4.682, 6.129, 9.861], [5.45, 4.092, 3.131], [6.494, 3.176, 6.164], [2.397, 1.489, 0.19], [1.838, 6.109, 10.279], [7.685, 0.401, 6.022], [0.855, 3.769, 6.462], [10.254, 0.579, 9.92], [3.692, 5.966, 1.786], [9.669, 6.339, 1.13], [10.372, 5.492, 8.206], [8.654, 10.13, 1.067], [3.724, 0.227, 2.481], [9.6, 2.255, 7.535], [7.524, 4.925, 10.483], [4.425, 9.261, 5.135], [4.482, 7.593, 7.667]], "O": [[6.103, 1.703, 4.093], [0.842, 5.909, 4.9], [9.957, 7.471, 6.493], [1.341, 6.627, 2.066], [7.982, 8.163, 2.869], [2.768, 4.036, 4.548], [1.45, 1.072, 7.04], [3.156, 9.235, 0.333], [3.352, 3.86, 10.544], [8.312, 2.418, 9.736], [4.625, 4.783, 6.818], [8.383, 2.562, 4.39], [3.752, 1.847, 8.07], [8.904, 7.548, 8.761], [3.684, 6.556, 5.377], [5.046, 0.303, 0.012], [3.193, 10.014, 7.409], [9.019, 4.969, 5.287], [5.597, 9.001, 1.71], [10.262, 8.685, 10.486], [1.668, 2.074, 2.72], [0.09, 3.777, 3.743], [1.668, 8.236, 5.641], [5.696, 10.065, 7.603], [2.016, 10.395, 4.258], [7.371, 8.356, 6.864], [6.24, 2.63, 0.661]], "Si": [[6.474, 7.886, 2.48], [7.496, 7.19, 7.987], [4.52, 9.197, 6.919], [6.086, 4.232, 7.432], [4.179, 7.743, 4.386], [8.234, 5.49, 1.334], [9.034, 4.022, 4.024], [0.635, 2.371, 7.472], [3.747, 6.215, 6.936], [9.075, 9.801, 10.068], [9.965, 0.624, 1.111], [7.304, 9.994, 7.212], [1.203, 4.684, 7.929], [7.211, 1.8, 5.406], [2.172, 0.806, 1.817], [0.616, 5.742, 0.877], [5.217, 5.676, 2.602], [0.351, 2.916, 2.259], [1.633, 8.848, 4.095], [7.056, 3.358, 10.052], [0.306, 7.404, 5.246], [10.338, 7.215, 8.073], [3.386, 5.523, 0.133], [3.083, 0.936, 6.921], [3.652, 0.032, 4.278], [4.417, 9.966, 1.143], [9.074, 1.293, 8.824], [1.812, 3.078, 10.471], [6.334, 6.192, 10.406], [1.269, 4.375, 4.932]], "Zr": [[4.484, 2.019, 9.879], [4.647, 3.241, 4.925], [9.014, 4.335, 7.161], [6.944, 2.726, 2.562], [9.752, 8.427, 1.978], [1.402, 9.718, 10.082]]}}, "notes_on_the_results": {"known_limit": "Over the 6 cells of amorphous Si₇₇Zr₁₅B₈ oxynitride with 55% N, 2 of the 18 B atoms have only two neighbours. The learned potential's fast quench often leaves such atoms, so boron's coordination here, and the properties that depend on it, needn't be a real glass's."}, "run_times": ["melt and quench on the learned potential PET-MAD-S 1.6 (with VASP's single points, to correct its pressure), 6 runs (99 atoms): 5,395 to 7,620 s each on 4 vCPUs (AMD EPYC).", "r²SCAN+rVV10 relaxation in VASP, 6 runs (99 atoms): 202 to 501 s each on 16 vCPUs (AMD EPYC).", "r²SCAN response to a field in VASP, 4 runs (99 atoms): 1,159 to 1,798 s each on 16 vCPUs (AMD EPYC).", "r²SCAN+rVV10 force constants in VASP, 4 runs (99 atoms): 342 to 737 s each on 16 vCPUs (AMD EPYC, Intel Xeon).", "r²SCAN+rVV10 elastic constants in VASP, 5 runs (99 atoms): 531 to 1,674 s each on 16 vCPUs (AMD EPYC).", "HSE06 levels in VASP, 4 runs (99 atoms): 86 to 184 s each on 16 vCPUs (AMD EPYC).", "r²SCAN optical spectrum in VASP, 4 runs (99 atoms): 532 to 585 s each on 16 vCPUs (AMD EPYC).", "r²SCAN+rVV10 elastic constants in VASP, with no result: 894 s on 16 vCPUs (AMD EPYC)."]}